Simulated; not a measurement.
{"formula": "BaYAgSe3", "space_group": "Cmcm", "property": "point defect", "of": {"defect": "Y on Ba's site"}, "method": {"name": "r²SCAN+rVV10 supercell at one k-point, searched from several starting structures in PBEsol, corrected for its size, and set against HSE06's band edges", "program": "VASP 6.6.1, with our DFT code for the band edges and the permittivity, and pydefect 0.10.1 for the correction", "known_error": "This sort of defect wasn't checked systematically, but donors' levels deeper than 0.1 eV were 0.4 eV from measured ones on average, and anion vacancies' 0.6 eV; formation energies were 0.5 eV off for Schottky and Frenkel pairs, nearly all in halides, and a like calculation of neutral oxygen vacancies was 0.8 eV off."}, "notes": ["Charges from +1 to −1 were calculated, in a supercell of 48 atoms whose images lie 9.5 Å apart. There, at one mean-value k-point, away from Γ, VASP relaxed eight defect structures with PBEsol, and then, with r²SCAN+rVV10, the best at each charge that the defect held. A relaxation stops, often at its first step in the second functional, once it is predicted to gain under 4 meV more in the first or 8 meV in the second, and that gain is counted. One that runs out of steps may have up to 50 meV left. The size correction (after Kumagai and Oba) uses a static permittivity of 12.8 to 16.5 by axis.", "The remaining notes are on the crystal's structure and ground state.", "r²SCAN+rVV10 puts Cu's and Ag's filled d levels too high, so such a compound's gap is typically 0.6 to 1.1 eV too narrow, and can close."], "caution": "Some of these results are doubtful; see the notes after them.", "structure": {"cell": {"a": 4.253, "b": 14.098, "c": 10.678}, "sites": [["Ag", "4c", 0, 0.4682, 0.25], ["Ba", "4c", 0, 0.7503, 0.25], ["Y", "4a", 0, 0, 0], ["Se", "4c", 0, 0.0787, 0.25], ["Se", "8f", 0, 0.3629, 0.0494]], "relaxed_in": "r²SCAN+rVV10", "starting_structure": "a measured one from the Crystallography Open Database"}, "values": {"host_band_gap_eV": 2.07, "stable_charges": [1, 0], "transition_levels": [{"charges": "+1/0", "above_valence_band_eV": 2.03, "below_conduction_band_eV": 0.04, "kind": "shallow donor"}], "formation_energy_with_fermi_level_at_valence_band_top_eV": {"+1": 0.4, "0": 2.43}, "formation_energy_with_fermi_level_in_mid_gap_eV": 1.44, "growth_for_these_energies": {"favours_the_defect": "most", "chemical_potentials_from_elements_at_0_K_eV": {"Y": -4.99, "Ba": -4.79}, "in_equilibrium_with": ["elemental Ag", "solid BaY₂Se₄ from the Materials Project", "solid Ag₂Se from the Materials Project"]}, "opposite_growth": {"chemical_potentials_from_elements_at_0_K_eV": {"Y": -5.68, "Ba": -4.65}, "in_equilibrium_with": ["solid BaSe from the Materials Project", "solid BaSe₃ from the Materials Project", "solid BaAg₂Se₂ (structure by analogy)"], "adds_to_formation_energy_eV": 0.82}}, "ground_state": {"method": "r²SCAN+rVV10", "program": "our DFT code", "energy_above_hull_meV_per_atom": 0, "magnetic_order": "none"}, "notes_on_the_results": {"notes": ["Aligned by the mean electrostatic potential, HSE06's valence-band top lies 0.32 eV below r²SCAN+rVV10's, and its conduction-band bottom 0.15 eV above r²SCAN+rVV10's, whose gap is 1.60 eV with the supercell's settings. Unless it is said below, a deep level stays put while those edges move, so its depth changes by that edge's shift.", "The level (+1/0) is shallow: no deeper state of its electron was found by a search that began in PBEsol, and a hydrogen-like model with a calculated band mass of 0.67 free-electron masses binds it by roughly 0.04 eV.", "At a charge of +1, it has 8 Se at 3.05 to 3.71 Å and 2 Ag at 3.57 to 3.76 Å, where Ba had 8 Se at 3.22 to 3.57 Å and 2 Ag at 3.74 Å.", "At a charge of −1 the extra electrons spread widely from each of the search's usual starting structures that settled in PBEsol, whose conduction band lies too low. So four distorted starting structures were relaxed again at a k-point where that band lies 0.45 eV higher. None gave a settled structure with those electrons localised in the gap. A DX centre isn't ruled out.", "With the Fermi level at the valence-band top, the formation energy is 4.82 eV at a charge of −1. By these runs that charge is never stable, and in a larger cell the defect may not keep it.", "Places off the site weren't searched at a charge of +1, and so small an ion may lie lower at one. Only the nearest neighbours are listed, so longer bonds may be left out."]}, "run_times": {"this_property": ["Our DFT code, r²SCAN single point, 2 runs (12 atoms): 15 s (48 k-points) and 25 s (144 k-points) on 4 vCPUs (AMD EPYC).", "Our DFT code, r²SCAN single point with band energies (12 atoms, 48 k-points, bands at 52 k-points): 10 s on 16 vCPUs (AMD EPYC).", "Our DFT code, r²SCAN single point with band energies, 2 runs (12 atoms): 11 s (48 k-points, bands at 8 k-points) and 13 s (81 k-points, bands at 4 k-points) on 4 vCPUs (AMD EPYC).", "Our DFT code, HSE06 single point (12 atoms, 48 k-points): 1.8 min on 16 vCPUs (AMD EPYC).", "Our DFT code, r²SCAN DFPT Γ-point phonons, permittivity and Born charges with their ground state (12 atoms, 81 k-points, further k-points of its own for the field's response): 76 s on 16 vCPUs (AMD EPYC).", "pydefect, finite-size charge corrections, 8 runs: 2 s each on 4 vCPUs, summing to 16 s.", "Its runs, timed or not, include those on the perfect crystal, and any on an element, but not those behind its hull of competing phases."]}}